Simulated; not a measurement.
{"formula": "MgTe", "space_group": "F-43m", "property": "point defect", "of": {"defect": "Zn on Mg's site"}, "method": {"name": "HSE06 supercell at one k-point, with the atoms held where r²SCAN+rVV10 left them after a search in PBEsol, and corrected for its size", "program": "VASP 6.6.1, with our DFT code for the band gap and the permittivities, and pydefect 0.10.1 for the correction", "known_error": "This sort of defect wasn't checked systematically, but donors' levels deeper than 0.1 eV were 0.3 eV from measured ones on average, and anion vacancies' 0.5 eV; it binds localised holes less deeply than our study in r²SCAN, by up to 2 eV in the widest gaps."}, "notes": ["Charges from +2 to −2 were calculated, in a supercell of 54 atoms whose images lie 13.7 Å apart. There, at one mean-value k-point, away from Γ, VASP relaxed 16 defect structures with PBEsol, and then, with r²SCAN+rVV10, the best at each charge that the defect held. A relaxation stops, often at its first step in the second functional, once it is predicted to gain under 4 meV more in the first or 8 meV in the second, and that gain is counted. One that runs out of steps may have up to 50 meV left. The size correction (after Kumagai and Oba) uses a static permittivity of 7.2.", "An electron that might trap itself beside it wasn't sought. Only the nearest neighbours are listed, so longer bonds may be left out.", "The remaining notes are on the crystal's structure and ground state.", "The gap in r²SCAN+rVV10 is typically 20 to 30% too narrow, by our tests.", "With spin–orbit coupling a gap in r²SCAN+rVV10 is usually too narrow, so it needn't be nearer the real one than the gap without."], "caution": "Some of these results are doubtful; see the notes after them.", "values": {"host_band_gap_eV": 3.33, "stable_charges": [0], "transition_levels": []}, "structure": {"cell": {"a": 6.441}, "sites": [["Mg", "4a", 0, 0, 0], ["Te", "4c", 0.25, 0.25, 0.25]], "relaxed_in": "r²SCAN+rVV10", "starting_structure": "a calculated one from the Open Quantum Materials Database"}, "ground_state": {"method": "r²SCAN+rVV10", "program": "our DFT code", "energy_above_hull_meV_per_atom": 0, "magnetic_order": "none"}, "notes_on_the_results": {"notes": ["VASP then ran HSE06 on four of the defect's structures and on the perfect cell, with the atoms held. Those are the states that were stable in r²SCAN or might become so, and the hybrid hasn't tested any other charge. The valence-band top is the perfect cell's highest level, moved by r²SCAN's step from its k-point to the true top, and the gap of 3.3 eV is HSE06's by our DFT code. These values leave out spin–orbit coupling, which narrows the ground state's gap by 0.26 eV.", "The defect is neutral at every Fermi level, with no level found in the gap. No positive state was found to be stable in the gap (though the crossing (+1/0) lies only 0.19 eV inside the valence band). No negative state was found to be stable in the gap (though the crossing (0/−2) lies only 0.16 eV inside the conduction band).", "Counting from the valence-band top, the study from r²SCAN+rVV10's energies, in the same gap, has (+1/0) at 0.06 eV. That study's energy at a charge of +1 isn't plain r²SCAN's, whose self-interaction tends to spread a carrier. The trapped hole's energy is taken from its orbital, as calculated in the same structure without that carrier.", "At a charge of 0, it has 4 Te at 2.67 Å, where Mg had 4 Te at 2.79 Å.", "HSE06 often makes so wide a gap too narrow, by a few tenths of an eV or, in the widest, by over 2 eV, so levels may lie further from one edge or both than is given, and one just inside the true gap may be missed."]}, "run_times": {"this_property": ["Our DFT code, r²SCAN single point, 2 runs (2 atoms): 3 s (5×5×5 k-mesh) and 4 s (8×8×8 k-mesh) on 4 vCPUs (Intel Xeon).", "Our DFT code, r²SCAN single point with band energies, 3 runs (2 atoms): from 3 s (5×5×5 k-mesh, bands at 11 k-points) to 6 s (7×7×7 k-mesh, bands at 4 k-points) on 4 vCPUs, summing to 13 s.", "Our DFT code, HSE06 single point (2 atoms, 4×4×4 k-mesh): 6 s on 16 vCPUs (AMD EPYC).", "Our DFT code, r²SCAN DFPT Γ-point phonons, permittivity and Born charges with their ground state (2 atoms, 5×5×5 k-mesh, further k-points of its own for the field's response): 11 s on 4 vCPUs (AMD EPYC).", "pydefect, finite-size charge corrections, 23 runs: 2 to 3 s each on 4 vCPUs, summing to 55 s.", "Its runs, timed or not, include those on the perfect crystal, and the semilocal search for the defect's structures."]}}